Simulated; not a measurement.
{"formula": "Ba4Mg6F19", "space_group": "I23", "property": "relaxed structure and formation energy", "method": {"name": "r²SCAN", "program": "dft", "known_error": "On oxides and halides in our tests, it missed measured formation enthalpies by 0.07 eV per atom and volumes by 1% on average. Its competing phases and elements may have used any of our builds. Put on one zero, their energies agreed within 0.13 meV per atom in nine of ten, but about one magnetic run in fifty ended in another state."}, "notes": ["A learned potential took the relaxation's first steps, and DFT finished it. No distortion of lower symmetry was looked for, except any that an order of spins or orbitals brings, so the crystal may be unstable against one.", "The hull is built from a list of measured and predicted phases of these elements, in the same method. Most of those were relaxed by a learned potential and then loosely by DFT, which in a few left the potential's cell as it was.", "The states at the Fermi level are averaged over about 0.1 eV.", "A label such as F1 counts that element's sites, in the structure's order.", "The formation energy is relative to bcc Ba, hcp Mg and F₂ molecules.", "Our list of phases has no other structure of this formula, so none was compared."], "caution": "Some of these results are doubtful; see the notes after them.", "values": {"formation_energy_eV_per_atom": -3.87, "energy_above_hull_meV_per_atom": 56, "cohesive_energy_eV_per_atom": 5.08, "band_gap_eV": 0.0, "states_at_fermi_level_per_eV_per_atom": 0.11, "unenhanced_sommerfeld_coefficient_mJ_per_K2_per_mol_of_atoms": 0.27, "density_g_per_cm3": 4.15, "volume_Å3_per_atom": 14.59, "magnetic_order": "none", "dimensions_of_bonding": 3, "is_polar": false, "nearest_neighbours_Å": {"Mg–F": 1.98, "Ba–F": 2.73}, "neighbours": {"Ba": "10 F (4 at 2.73, 3 at 2.87 and 3 at 2.94 Å)", "Mg": "6 F (4 at 1.98 and 2 at 2.01 Å) [MgF₆ octahedron, angles 84 to 100°]", "F1": "4 Ba at 2.73 Å", "F2": "2 Mg at 2.01 Å (96° apart) and 2 Ba at 2.87 Å", "F3": "2 Mg at 1.98 Å (129° apart) and 2 Ba at 2.73 and 2.94 Å"}, "shortest_distances_of_other_pairs_Å": {"Mg–Mg": 2.98, "Ba–Mg": 3.53}, "lowest_mixture_of_other_formulas": [{"formula": "Ba2Mg3F10", "space_group": "C2/m", "share_of_atoms": 0.948, "formation_energy_eV_per_atom": -3.988, "structure_is_from": "the Materials Project"}, {"formula": "BaF2", "space_group": "Fm-3m", "share_of_atoms": 0.035, "formation_energy_eV_per_atom": -4.183, "structure_is_from": "the Materials Project"}, {"formula": "Mg", "share_of_atoms": 0.017}], "energy_above_that_mixture_meV_per_atom": 56}, "structure": {"cell": {"a": 9.458}, "sites": [["Ba", "8c", 0.1666, 0.1666, 0.1666], ["Mg", "12e", 0.1577, 0.5, 0], ["F", "2a", 0, 0, 0], ["F", "12d", 0.3575, 0, 0], ["F", "24f", 0.0255, 0.2922, 0.6578]], "relaxed_in": "r²SCAN", "before_relaxation": {"source": "a calculated one from the Alexandria database", "space_group": "I23", "cell": {"a": 9.596}, "sites": [["Ba", "8c", 0.1665, 0.1665, 0.1665], ["Mg", "12e", 0.1582, 0.5, 0], ["F", "2a", 0, 0, 0], ["F", "12d", 0.3572, 0, 0], ["F", "24f", 0.0265, 0.2915, 0.6594]]}}, "notes_on_the_results": {"notes": ["Through its 10 F, Ba shares faces with 3 Mg, edges with 3 Ba and 3 Mg, and corners with 6 Ba and 3 Mg. Through its 6 F, Mg shares faces with 2 Ba, edges with 2 Ba and 1 Mg, and corners with 2 Ba and 4 Mg (Mg–F–Mg 129°).", "No moments survive from a start with parallel spins.", "Its Fermi level lies about 0.8 eV above a gap of about 7.6 eV, with 1 electron between them for every 29 atoms.", "In our runs, under 1% of the halogen-rich crystals that began from a measured structure were metals without moments. So the real crystal may distort, split its valences or take moments, and have a gap, though HSE06 seldom opened one in such a metal's own structure."]}, "run_times": {"relaxation_and_ground_state": ["The learned potential PET-MAD, first guess at the structure, which DFT may not use (29 atoms): 11 s on 4 vCPUs (Intel Xeon).", "r²SCAN single point, 2 runs (29 atoms): 16 s (4×4×4 k-mesh, light settings) and 31 s (3×3×3 k-mesh, spin-polarised) on 4 vCPUs (AMD EPYC).", "r²SCAN single point, 2 runs (29 atoms): 14 s (6×6×6 k-mesh) and 14 s (4×4×4 k-mesh, spin-polarised, light settings) on 16 vCPUs (AMD EPYC).", "r²SCAN relaxation (29 atoms, 5×5×5 k-mesh, 6 steps): 17 s on 16 vCPUs (AMD EPYC).", "r²SCAN single point (29 atoms, 6×6×6 k-mesh, spin-polarised): 21 s on 16 vCPUs (AMD EPYC).", "r²SCAN single point with band energies (29 atoms, 5×5×5 k-mesh, bands at 35 k-points): 26 s on 16 vCPUs (AMD EPYC).", "Together these used 28 vCPU-minutes."]}}